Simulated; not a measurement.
{"formula": "BiCuS2", "space_group": "Pnma", "property": "point defect", "of": {"defect": "Cu vacancy"}, "method": {"name": "HSE06 supercell at one k-point, with the atoms held where r²SCAN+rVV10 left them after a search in PBEsol, and corrected for its size", "program": "VASP 6.6.1, with our DFT code for the band gap and the permittivities, and pydefect 0.10.1 for the correction", "known_error": "This sort of defect wasn't checked systematically, but donors' levels deeper than 0.1 eV were 0.3 eV from measured ones on average, and anion vacancies' 0.5 eV."}, "notes": ["Charges from +1 to −1 were calculated, in a supercell of 64 atoms whose images lie 9.9 Å apart. There, at one mean-value k-point, away from Γ, VASP relaxed seven defect structures with PBEsol, and then, with r²SCAN+rVV10, the best at each charge that the defect held. A relaxation stops, often at its first step in the second functional, once it is predicted to gain under 4 meV more in the first or 8 meV in the second, and that gain is counted. One that runs out of steps may have up to 50 meV left. The size correction (after Kumagai and Oba) uses a static permittivity of 17 to 38 by axis.", "A shallow level's depth isn't the hybrid's own, since the model takes its mass and permittivity from the study in r²SCAN.", "The remaining notes are on the crystal's structure and ground state.", "r²SCAN+rVV10 puts Cu's and Ag's filled d levels too high, so such a compound's gap is typically 0.6 to 1.1 eV too narrow, and can close.", "With spin–orbit coupling a gap in r²SCAN+rVV10 is usually too narrow, so it needn't be nearer the real one than the gap without."], "caution": "Some of these results are doubtful; see the notes after them.", "values": {"host_band_gap_eV": 1.3, "stable_charges": [0, -1], "transition_levels": [{"charges": "0/-1", "above_valence_band_eV": 0.06, "below_conduction_band_eV": 1.24, "kind": "shallow acceptor"}]}, "structure": {"cell": {"a": 6.18, "b": 3.891, "c": 14.362}, "sites": [["Bi", "4c", 0.2323, 0.25, 0.0623], ["Cu", "4c", 0.2443, 0.25, 0.8285], ["S", "4c", 0.1389, 0.25, 0.4011], ["S", "4c", 0.377, 0.25, 0.6804]], "relaxed_in": "r²SCAN+rVV10", "starting_structure": "a measured one from the Crystallography Open Database"}, "ground_state": {"method": "r²SCAN+rVV10", "program": "our DFT code", "energy_above_hull_meV_per_atom": 0, "magnetic_order": "none"}, "notes_on_the_results": {"notes": ["VASP then ran HSE06 on two of the defect's structures and on the perfect cell, with the atoms held. Those are the states that were stable in r²SCAN or might become so, and the hybrid hasn't tested any other charge. The valence-band top is the perfect cell's highest level, moved by r²SCAN's step from its k-point to the true top, and the gap of 1.3 eV is HSE06's by our DFT code. These values leave out spin–orbit coupling, which narrows the ground state's gap by 0.17 eV.", "As the Fermi level rises through the gap, the defect's charge goes from 0 to −1. (0/−1) is shallow: no deeper state of its hole was found, and a hydrogen-like model with a calculated band mass of 2.1 free-electron masses binds it by roughly 0.058 eV. No positive state was found to be stable in the gap.", "Counting from the valence-band top, the study from r²SCAN+rVV10's energies, in the same gap, has (0/−1) shallow, about 0.058 eV from the valence-band top by a hydrogen-like model.", "At a charge of −1, its 4 nearest S (at first 2.27 to 2.32 Å away) move by under 0.05 Å on average.", "In HSE06 some of the charge is in a band at a charge of 0, so that state is left out.", "These further numbers aren't settled. A state at a charge of 0 isn't counted, since some of the charge is in a band. If it is counted, then by HSE06's own states, at 0 and −1, (0/−1) lies 0.03 eV above the valence-band top. The energy of so spread a hole depends on the cell. At its one k-point, the perfect crystal's highest filled level lies 0.15 eV below the valence-band top, and the hole gains up to 0.09 eV by exchange with itself."]}, "run_times": {"this_property": ["Our DFT code, r²SCAN single point, 2 runs (16 atoms): 7 s (24 k-points) and 14 s (112 k-points) on 4 vCPUs (AMD EPYC).", "Our DFT code, r²SCAN single point with band energies, 2 runs (16 atoms, 80 k-points): 9 s (bands at 52 k-points) and 12 s (bands at 103 k-points) on 16 vCPUs (AMD EPYC).", "Our DFT code, r²SCAN single point with band energies, 2 runs (16 atoms): 16 s (80 k-points, bands at 22 k-points) and 18 s (64 k-points, bands at 4 k-points) on 4 vCPUs (AMD EPYC).", "Our DFT code, HSE06 single point with band energies (16 atoms, 64 k-points, bands at 5 k-points): 2.5 min on 32 vCPUs (AMD EPYC).", "Our DFT code, r²SCAN DFPT Γ-point phonons, permittivity and Born charges with their ground state (16 atoms, 80 k-points, 288-point k-mesh for the density and further k-points of its own for the field's response): 4.0 min on 16 vCPUs (AMD EPYC).", "pydefect, finite-size charge corrections, 7 runs: 2 to 3 s each on 4 vCPUs, summing to 18 s.", "Its runs, timed or not, include those on the perfect crystal, and the semilocal search for the defect's structures."]}}